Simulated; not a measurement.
{"formula": "HoAuIn", "space_group": "P-62m", "property": "electric field gradients and quadrupole couplings", "method": {"name": "r²SCAN", "program": "our DFT code", "known_error": "These runs use's own PAW data, which differ from the ground state's."}, "notes": ["The gradients are for atoms at rest. Vzz is the tensor's principal value of largest size. A coupling is the size of eQVzz/h, for the isotope's tabulated quadrupole moment Q (Stone, IAEA, INDC(NDS)-0833, 2021). A site's number counts its element's sites in the structure's order.", "Spin–orbit coupling is left out, which can move the gradients at and beside Au and In. In our tests it moved some heavy elements' by next to nothing, and Bi's in Bi₂Se₃ by over half.", "In our tests on five metals of lanthanides with 4f in the core, each relaxed in both codes, our DFT code's and VASP's gradients at atoms other than the lanthanide and Pt differed by up to a quarter, and small ones and their asymmetries by more.", "Any hyperfine field from the 4f moments of Ho is left out.", "The remaining notes are on the crystal's structure and ground state.", "Ho is calculated as trivalent, with its 4f electrons held in the core, so their moment and levels are left out. Its PAW file is pslibrary's, regenerated with an added f projector that was set by agreement with VASP.", "The ground state's values with spin–orbit coupling are our DFT code's without it, plus the changes that VASP finds in r²SCAN, since our DFT code can't add it with our PAW files that hold 4f electrons in the core."], "caution": "Some of these results are doubtful; see the notes after them.", "values": {"sites": {"Ho": {"Vzz_1e21_V_per_m2": null}, "Au1": {"Vzz_1e21_V_per_m2": 16.2, "asymmetry": 0.0, "Vzz_axis": "along c", "isotope": "197Au", "quadrupole_coupling_size_MHz": 215, "highest_NQR_line_MHz": 107}, "Au2": {"Vzz_1e21_V_per_m2": 19.7, "asymmetry": 0.0, "Vzz_axis": "along c", "isotope": "197Au", "quadrupole_coupling_size_MHz": 261, "highest_NQR_line_MHz": 131}, "In": {"Vzz_1e21_V_per_m2": -6.51, "asymmetry": 0.52, "isotope": "115In", "quadrupole_coupling_size_MHz": 122, "highest_NQR_line_MHz": 19.8}}}, "structure": {"cell": {"a": 7.719, "c": 3.901}, "sites": [["Ho", "3f", 0.403, 0, 0], ["Au", "1a", 0, 0, 0], ["Au", "2d", "1/3", "2/3", 0.5], ["In", "3g", 0.7371, 0, 0.5]], "relaxed_in": "r²SCAN", "starting_structure": "a measured one from the Crystallography Open Database"}, "ground_state": {"method": "r²SCAN", "program": "our DFT code", "energy_above_hull_meV_per_atom": 0, "magnetic_order_without_4f_moments": "none"}, "notes_on_the_results": {"notes": ["In 10²¹ V/m², Vzz comes out as −7.29 (asymmetry 0.77) at Ho. That isn't given as a value, since the 4f electrons are frozen as a round shell, which leaves out their own gradient.", "At Au1, a coarser mesh of k-points changes the gradient by 14%.", "By Löwdin's projections in our DFT code, Au1's d orbitals hold 9.54 electrons, and dxy + dx²−y² − (dxz + dyz)/2 − dz² is 0.00, with z along the axis of Vzz; Au2's d orbitals hold 9.53 electrons, and dxy + dx²−y² − (dxz + dyz)/2 − dz² is −0.02, with z along the axis of Vzz. These counts move charge from anions to cations, so they compare only between sites with like neighbours, and to about 0.03 electron. A positive imbalance makes Vzz more positive, but uneven p orbitals, which aren't counted, often outweigh it.", "The gradient at Au1 and Au2 is less sure than the known error says. Those of linear gold(I) were 11 to 38% too small, and those of square-planar gold(III) up to 1.9 mm/s off, most of all where the measured one is near zero.", "At In, a coarser mesh of k-points may change the gradient by up to a quarter, or by 0.04 × 10²¹ V/m² where it is small.", "The remaining notes are on the crystal's structure and ground state.", "Learned potentials relaxed some other structures of this formula and put them higher, and DFT didn't calculate them, so one may still be lower."]}, "run_times": {"this_property": ["Our DFT code, r²SCAN single point with electric field gradients (9 atoms, 2,541 k-points): 2.3 min on 4 vCPUs (Intel Xeon).", "Our DFT code, r²SCAN single point with electric field gradients on a coarser k-mesh as a check (9 atoms, 1,296 k-points): 46 s on 4 vCPUs (Intel Xeon).", "Our DFT code, r²SCAN single point (9 atoms, 637 k-points): 68 s on 4 vCPUs (AMD EPYC).", "Together these used 17 vCPU-minutes."]}}